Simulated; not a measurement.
{"formula": "ScHf3Zn4", "space_group": "Pmmm", "property": "optical response and colour of a metal", "method": {"name": "r²SCAN", "program": "dft", "known_error": "In our tests on 21 metals, its reflectance near 633 nm missed the measured one by 4 percentage points in the median, but by 19 to 28 in copper, TiN and AuAl₂, and in an earlier test by 38 in VN."}, "notes": ["The spectrum is that of independent particles, without local fields or spin–orbit coupling. The free electrons' damping isn't calculated, but taken as 0.1 eV. The transitions between bands are smeared by 0.1 eV, and their lifetimes, which would smooth peaks and dips, are left out.", "A reflectance is a flat surface's at normal incidence, and the colour is that of its mirror reflection in daylight. They and ε are means over polarisations. The film is free-standing and has that mean ε, and the sunlight is AM1.5G. The sphere is far smaller than the wavelength, and a value for a range is a mean over photon energy.", "The lowest plasmon is taken as the first energy at which ε₁ rises through zero with an ε₂ under 2, or under 5 if that zero is sharp. The strongest peak of energy loss can lie far higher. Over 8 eV ε₁ often grazes zero, so the plasmon can be many eV wide, and another zero could have counted. Its energy hasn't been tested against measurement."], "values": {"unscreened_plasma_energy_of_free_electrons_eV": 3.03, "least_unscreened_plasma_energy_over_polarisations_eV": 2.67, "polarisation_of_plasmon_and_onset": "along a", "lowest_plasmon_eV": 14.92, "interband_onset_eV": null, "reflectance_percent": {"450 nm": 53, "550 nm": 55, "633 nm": 55, "650 nm": 55}, "permittivity_at_633_nm": {"ε1": 4.2, "ε2": 25}, "interband_ε2": {"0.5 eV": 12, "0.75 eV": 21, "1 eV": 28, "1.25 eV": 26, "1.5 eV": 28, "2 eV": 25, "3 eV": 13, "5 eV": 7.2}, "colour_CIELAB": {"L*": 79, "a*": -1, "b*": 2, "C*": 2}, "sunlight_absorbed_by_an_opaque_piece_percent": 46, "daylight_through_a_10_nm_film_percent": 19, "width_of_hyperbolic_range_eV": 0.0, "absorption_of_a_small_sphere_in_water_um2_per_um3": {"400 to 700 nm": 14, "700 to 1350 nm": 3.9}, "mean_interband_ε2_from_800_to_2500_nm": 24}, "structure": {"cell": {"a": 3.281, "b": 4.655, "c": 9.323}, "sites": [["Sc", "1a", 0, 0, 0], ["Hf", "1c", 0, 0, 0.5], ["Hf", "2r", 0, 0.5, 0.2503], ["Zn", "1f", 0.5, 0.5, 0], ["Zn", "1h", 0.5, 0.5, 0.5], ["Zn", "2s", 0.5, 0, 0.2494]], "relaxed_in": "r²SCAN", "starting_structure": "a calculated one from the Alexandria database"}, "ground_state": {"method": "r²SCAN", "program": "dft", "energy_above_hull_meV_per_atom": 23, "magnetic_order": "none"}, "notes_on_the_results": {"notes": ["The free electrons' plasma energy is 3.03 eV (3.3 along a, 3.1 along b and 2.7 along c). The plasmon is given for light polarised along a, where the crystal conducts best. That polarisation's ε₁ first rises through zero at 0.52 eV, but with an ε₂ of 16 that is too damped to count as a plasmon. The lowest zero that is sharp, or has little loss, is the plasmon at 14.92 eV.", "Up to 8 eV, the mean ε₂ of the transitions between bands has local peaks of 29 at 1.6 eV and 9.2 at 7.6 eV. For light polarised along a, the ε₂ of the transitions between bands is already over 1 at 0.3 eV, the lowest energy that is looked at, so no onset is given. A clear window, in which it stays under 1 just above the plasmon, is looked for only where the plasmon lies under 5 eV.", "The absorption of a small sphere of it in water has no strong, clear peak between 0.5 and 5 eV, but rises to 69 μm² per μm³ by 5 eV. The sphere's plasmon needs ε₁ near −3.5 and a small ε₂.", "From 7.37 eV to 7.53 eV, ε₁ is negative for one polarisation and positive for another, and that is the widest of several such stretches. But to count as hyperbolic it has to be larger in size than ε₂ in both, and no such range is 0.05 eV wide. Within that stretch it comes nearest at 7.48 eV, where ε is 0.04 + 8.5i along a, −0.44 + 8.2i along b and 0.54 + 9.3i along c."]}, "run_times": {"this_property": ["r²SCAN single point with independent-particle optics (8 atoms, 420 k-points, 210-point k-mesh for the optics, 134 bands, k·p interpolation between the k-points): 77 s on 4 vCPUs (AMD EPYC)."]}}